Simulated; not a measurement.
{"formula": "Sr2CaAu", "space_group": "Pnma", "property": "orbital make-up of the electronic states", "method": {"name": "r²SCAN, with Löwdin's projections of the states", "program": "our DFT code", "known_error": "In our tests on 61 crystals, our DFT code and VASP agreed within 0.05 eV on a centre and 1 point on a share nine times in ten, but another choice of orbitals often changes a share by 10 to 60% of itself, and typically moves a centre by 0.1 eV, or by 0.3 for an early metal's d and 0.7 for a metal's p."}, "notes": ["Our DFT code projects the states on free atoms' orbitals, made orthogonal by Löwdin's method, and our own script averages over energy, so counts and shares are approximate.", "A shell's centre is the mean energy of the middle 80% of its filled states, over all its element's atoms, and its marks are the means around their 10% and 90% points. Its count includes its share of the bonds, so a formally empty shell has one too.", "Energies are from the Fermi level, and states are counted down to −12 eV. A shell may have gaps between its marks, so its centre is a mean and needn't be a level. Weight in a distant band can pull a mark far out, and the centre too.", "Densities of states are of both spins, and are converged to about 5%, except beside narrow peaks and in dips. Those at the Fermi level are averaged over about 0.1 eV, so beside a steep edge they take in its tail.", "The rest of the states lies in shells that aren't named, such as most elements' outer s, or in no orbital, as between the atoms. Most metals' empty p shells aren't projected on, so their neighbours' counts and shares take in part of that weight.", "The empty d shells of Sr and Ca are projected on for the shares, and not for the counts.", "The d shells of Sr and Ca are wide enough to take in part of the neighbours' states, so their weight at the Fermi level can be too high.", "These states are calculated without spin–orbit coupling, which would split Au 5d."], "structure": {"cell": {"a": 8.002, "b": 10.584, "c": 7.261}, "sites": [["Sr", "8d", 0.1733, 0.0688, 0.173], ["Ca", "4c", 0.0455, 0.25, 0.6619], ["Au", "4c", 0.3736, 0.25, 0.4707]], "relaxed_in": "r²SCAN", "starting_structure": "a calculated one from the Alexandria database"}, "values": {"filled_shells": {"Au 5d": {"electrons_per_atom": 9.9, "centre_eV": -4.79, "lower_mark_eV": -4.9, "upper_mark_eV": -4.7}}, "states_at_the_fermi_level_per_eV_per_atom": 0.84, "mean_states_per_eV_per_atom_in_ranges_from_the_fermi_level": {"−1.5 to 0 eV": 0.52, "−0.3 to 0 eV": 0.69, "0 to 0.3 eV": 1.03, "0 to 1.5 eV": 1.16}, "shares_at_the_fermi_level_percent": {"Sr 4d": 51, "Ca 3d": 15, "Au 5d": 1, "the rest": 33}, "states_at_the_fermi_level_per_eV_per_atom_of_its_element": {"Sr 4d": 0.86, "Ca 3d": 0.5, "Au 5d": 0.038}}, "ground_state": {"method": "r²SCAN", "program": "our DFT code", "energy_above_hull_meV_per_atom": 10, "magnetic_order": "none"}, "notes_on_the_results": {"notes": ["Within 1.5 eV of the Fermi level the density of states, per eV and atom and averaged over about 0.1 eV, is highest (1.38) at +0.40 eV. Within 1.5 eV of the Fermi level it is lowest (0.32) at −1.45 eV."]}, "run_times": {"this_property": ["Our DFT code, r²SCAN single point with density of states, 2 runs (16 atoms, 100 k-points, 504-point k-mesh for the density of states): 64 to 65 s each on 16 vCPUs (AMD EPYC).", "Of these, the runs added for the analysis of the shells (methods run: r²SCAN) used 17 vCPU-minutes.", "Of these, the runs added for the analysis of the Fermi level (methods run: r²SCAN) used 17 vCPU-minutes.", "A calculation may also rest on runs that weren't added for it."]}}